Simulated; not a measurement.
{"formula": "ThNI", "space_group": "P4/nmm", "property": "point defect", "of": {"defect": "Nd on Th's site"}, "method": {"name": "r²SCAN+rVV10 supercell at one k-point, searched from several starting structures in PBEsol, relaxed in VASP, given its energies by single points in our DFT code, corrected for its size, and set against HSE06's band edges, with the 4f electrons of Nd held in the core, as many as Nd³⁺ has", "program": "VASP 6.6.1 for the supercells' structures, with our DFT code for their energies, our DFT code for the band edges and the permittivity, and pydefect 0.10.1 for the correction", "known_error": "This sort of defect wasn't checked systematically, but donors' levels deeper than 0.1 eV were 0.4 eV from measured ones on average, and anion vacancies' 0.6 eV; any level at which the 4f shell of Nd gains or loses an electron is missing, and so is any charge that needs one; formation energies were 0.5 eV off for Schottky and Frenkel pairs, nearly all in halides, and a like calculation of neutral oxygen vacancies was 0.8 eV off. All those tests but the oxygen vacancies' had VASP's energies for the supercells, and not our DFT code's. The cells weren't relaxed again in our DFT code, which would usually change the energies only slightly."}, "notes": ["This Nd has no valence electron left to give once the defect's charge is −1, so at +3 the further holes are on the host's atoms, some of which may have formed a new bond. Only the nearest neighbours are listed, so longer bonds may be left out. HSE06 often makes so wide a gap too narrow, by a few tenths of an eV or, in the widest, by over 2 eV, so levels may lie further from one edge or both than is given, and one just inside the true gap may be missed. The edges' error also passes into the formation energies of charged states, and of those with a shallow or localised carrier.", "The remaining notes are on the crystal's structure and ground state.", "The gap in r²SCAN+rVV10 is typically 20 to 30% too narrow, by our tests.", "With spin–orbit coupling a gap in r²SCAN+rVV10 is usually too narrow, so it needn't be nearer the real one than the gap without."], "caution": "Some of these results are doubtful; see the notes after them.", "structure": {"origin_choice": 2, "cell": {"a": 4.108, "c": 9.267}, "sites": [["Th", "2c", 0.25, 0.25, 0.1227], ["N", "2a", 0.75, 0.25, 0], ["I", "2c", 0.25, 0.25, 0.6643]], "relaxed_in": "r²SCAN+rVV10", "starting_structure": "a calculated one from the Materials Project"}, "values": {"host_band_gap_eV": 3.71, "stable_charges": [3, -1], "transition_levels": [{"charges": "+3/-1", "above_valence_band_eV": 0.71, "below_conduction_band_eV": 3.0}], "formation_energy_with_fermi_level_at_valence_band_top_eV": {"+3": -1.07, "+2": -0.17, "+1": 1.35, "-1": 1.79}, "formation_energy_with_fermi_level_in_mid_gap_eV": -0.06, "growth_for_these_energies": {"favours_the_defect": "most", "chemical_potentials_from_elements_at_0_K_eV": {"Nd": -2.3, "Th": -3.56}, "in_equilibrium_with": ["N₂ gas at 1000 K and 1 bar", "solid NdN from the Materials Project", "solid Nd₂NI₃ (structure by analogy)"]}}, "ground_state": {"method": "r²SCAN+rVV10", "program": "our DFT code", "energy_above_hull_meV_per_atom": 0, "magnetic_order": "none"}, "notes_on_the_results": {"notes": ["Charges from +3 to −1 were calculated, in a supercell of 48 atoms whose images lie 11.6 Å apart. There, at one k-point, VASP relaxed twelve defect structures with PBEsol, and then, with r²SCAN+rVV10, the best at each charge that the defect held. A relaxation stops, often at its first step in the second functional, once it is predicted to gain under 4 meV more in the first or 8 meV in the second, and that gain is counted. One that runs out of steps may have up to 50 meV left. The size correction (after Kumagai and Oba) uses a static permittivity of 7 to 22 by axis.", "Aligned by the mean electrostatic potential, HSE06's valence-band top lies 0.37 eV below r²SCAN+rVV10's, and its conduction-band bottom 0.30 eV above r²SCAN+rVV10's, whose gap is 3.04 eV with the supercell's settings. These values leave out spin–orbit coupling, which narrows the ground state's gap by 0.24 eV. Unless it is said below, a deep level stays put while those edges move, so its depth changes by that edge's shift.", "The formation energies and levels are from single points in our DFT code with r²SCAN+rVV10, at the same k-point, on the structures that VASP relaxed: the perfect cell's and the defect's at charges of +3, +2, +1 and −1. The elements' energies are our DFT code's too, as the chemical potentials are. The structures, the spins and the orbitals that decide which states count are VASP's. So are r²SCAN's own gap and band edges above. Our DFT code holds the 4f electrons of Nd in the core too, with an f projector that was set by agreement with VASP.", "The level (+3/−1) takes more than one electron at once (negative U), and there the charge +2 lies 0.18 eV higher, +1 lies 0.99 eV higher and 0 lies 0.66 eV higher by a hydrogen-like estimate.", "At a charge of −1, it has 4 N at 2.42 Å, where Th had 4 N at 2.35 Å. At a charge of +3, it has 4 N at 2.44 Å and 3 I at 3.23 to 3.32 Å, where Th had 4 N at 2.35 Å and 2 I at 3.51 Å, and lies 0.5 Å off the site, and 2 N atoms have moved 0.8 Å off their sites.", "The 4f electrons of Nd are held in the core, so any band edge, level or trapping that they would bring is left out. Much of the conduction-band bottom lies on Th, whose 5f levels r²SCAN+rVV10 misplaces, so the defect's levels are less sure than usual.", "I₂ and N₂ are taken as no richer than at 1000 K and 1 bar, and all else is at 0 K. With the Fermi level less than 0.36 eV above the valence-band top, or less than 1.92 eV below the conduction-band bottom, its energy is below zero, so it would form until it had pushed the Fermi level back."]}, "run_times": {"this_property": ["Our DFT code, r²SCAN single point, 2 runs (6 atoms): 3 s (64 k-points) and 8 s (256 k-points) on 4 vCPUs (Intel Xeon).", "Our DFT code, r²SCAN single point with band energies, 3 runs (6 atoms): from 4 s (64 k-points, bands at 10 k-points) to 9 s (64 k-points, bands at 55 k-points) on 4 vCPUs (Intel Xeon), summing to 18 s.", "Our DFT code, HSE06 single point with band energies (6 atoms, 36 k-points, bands at 2 k-points): 18 s on 16 vCPUs (Intel Xeon).", "Our DFT code, r²SCAN DFPT Γ-point phonons, permittivity and Born charges with their ground state (6 atoms, 64 k-points, 64-point k-mesh for the field's response in a reduced basis): 2.0 min on 4 vCPUs (Intel Xeon).", "pydefect, finite-size charge corrections, 14 runs: 2 to 3 s each on 4 vCPUs (AMD EPYC), summing to 34 s.", "Our DFT code, r²SCAN+rVV10 single point, 4 runs (48 atoms, 1 k-point, charged cell): from 56 s to 68 s (spin-polarised) on 16 vCPUs (Intel Xeon), summing to 4.0 min.", "Our DFT code, r²SCAN+rVV10 single point (48 atoms, 1 k-point): 2.1 min on 4 vCPUs (Intel Xeon).", "Our DFT code, r²SCAN+rVV10 single point with band energies (6 atoms, 128 k-points, bands at 4 k-points): 11 s on 4 vCPUs (Intel Xeon).", "Its runs, timed or not, include those on the perfect crystal, and any on an element, but not those behind its hull of competing phases."]}}